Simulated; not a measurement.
{"formula": "CsGdCrS3", "space_group": "Cmcm", "property": "refractive index and optical absorption", "method": {"name": "r²SCAN+rVV10 by independent particles, moved to HSE06's gap, without excitons, local fields, phonons or spin–orbit coupling", "program": "dft", "known_error": "We have no test on magnets, and in our tests on 54 other crystals with direct gaps over 1.2 eV, it missed the refractive index measured below the gap by 3% on average."}, "notes": ["HSE06 can open a false gap in a magnetic chalcogenide, pnictide or intermetallic compound of V, Cr, Fe, Co or Ni that is really a metal, or make a real gap far too wide: in one of our tests three times the measured one.", "The onsets share the error of HSE06's gap. In our tests on 44 magnetic insulators of 3d metals, HSE06 missed the measured gap, mostly an edge of absorption, by 0.7 eV on average, and was usually too wide.", "The remaining notes are on the crystal's structure and ground state.", "Without a U, the gap in r²SCAN+rVV10 of a compound with moments on an open d shell can be several times too narrow.", "r²SCAN+rVV10 can choose the wrong magnetic order, or give one to a crystal that really has none.", "r²SCAN puts the magnetic metals Cr, Fe and Co too low in energy beside many of their compounds, so this crystal's energy above the hull may be too high."], "caution": "Some of these results are doubtful; see the notes after them.", "structure": {"cell": {"a": 4.108, "b": 14.737, "c": 10.858}, "sites": [["Cs", "4c", 0, 0.2709, 0.25], ["Gd", "4a", 0, 0, 0], ["Cr", "4c", 0, 0.5523, 0.25], ["S", "4c", 0, 0.9693, 0.25], ["S", "8f", 0, 0.3804, 0.5543]], "relaxed_in": "r²SCAN+rVV10", "starting_structure": "a guess, made by putting other elements into a known structure and scaling its cell"}, "values": {"refractive_index_at_long_wavelengths": 2.22, "electronic_permittivity": 4.91, "refractive_index_at_589_nm": 2.39, "refractive_index_at_589_nm_by_polarisation": {"along a": 2.43, "along b": 2.16, "along c": 2.56}, "birefringence_at_long_wavelengths": 0.259, "birefringence_at_589_nm": 0.401, "abbe_number": null, "onset_of_direct_absorption_at_1_per_μm_eV": 2.27, "onset_above_band_gap_eV": 0.08, "onset_of_direct_absorption_at_10_per_μm_eV": 3.58, "direct_absorption_at_589_nm_per_μm": 0, "efficiency_of_an_ideal_solar_cell_0.5_μm_thick_by_direct_absorption_percent": 15.7}, "ground_state": {"method": "r²SCAN+rVV10", "program": "dft", "energy_above_hull_meV_per_atom": 64, "magnetic_order": "antiferromagnetic"}, "notes_on_the_results": {"notes": ["Every transition is moved up by 1.47 eV, which makes the least direct gap 2.23 eV, as in HSE06. The band gap in HSE06 is 2.19 eV, and without phonons nothing is absorbed between the two.", "The transition across r²SCAN+rVV10's least direct gap is forbidden or nearly so: its Kane energy 2|p|²/m is under 0.01 eV. The first transition at that point whose mean Kane energy is 1 eV or more lies 2.65 eV higher.", "Some polarisation reaches 1 per μm at 2.25 eV, and at 2.46 eV all of them do, a spread of 0.20 eV. By axis, it is first reached at 2.34 eV along a, 2.46 eV along b and 2.25 eV along c.", "Up to 9 eV, the mean ε₂, smoothed by 0.1 eV, has peaks of 0.96 at 2.5 eV, 4.0 at 4.3 eV and 4.9 at 6.0 eV.", "The mean index rises by 0.0545 from 656 to 486 nm, for an Abbe number of 25.6, which doesn't count, since the crystal absorbs at or near those wavelengths.", "Sunlight (AM1.5G) offers 10.8 mA/cm² above the band gap of 2.19 eV, of which a film 500 nm thick on a mirror, with no reflection at its front, absorbs 9.1. With only the radiative loss of a perfect absorber with that gap, a film's efficiency would be 15.7%. That is as uncertain as the absorption near the edge.", "The shift exceeds the gap that it corrects, so the strength of the absorption near the edge is uncertain. Where that absorption is strong, the index is uncertain too, even at long wavelengths. In a magnet one shift for all transitions is crude, and those within an ion's own shell, which colour many such crystals, are missing. Its magnetic order, with its orbitals, has less symmetry than the given structure, and so adds to any difference between polarisations. Domains, or warmth, would average that part out. r²SCAN+rVV10 misplaces the f levels of Gd, so the transitions from or to them are unreliable.", "The order of its spins splits polarisations that the given structure makes alike, so the spread of the onsets is unsure, and the birefringence may owe something to that order.", "The remaining notes are on the crystal's structure and ground state.", "In its magnetic order, a distortion shifts atoms by up to 0.01 Å, which is averaged out in the structure that is given."]}, "run_times": {"this_property": ["HSE06 single point with band energies (24 atoms, 12 k-points, bands at 6 k-points, spin-polarised): 79 s on 32 vCPUs (Intel Xeon).", "r²SCAN+rVV10 single point with independent-particle optics (24 atoms, 60 k-points, 303 bands, k·p interpolation between the k-points, spin-polarised): 6.3 min on 16 vCPUs (Intel Xeon).", "r²SCAN+rVV10 single point with independent-particle optics (24 atoms, 60 k-points, 1 k-point for the optics, 105 empty bands, spin-polarised): 4.9 min on 16 vCPUs (Intel Xeon).", "Together these used 3.7 vCPU-hours."]}}